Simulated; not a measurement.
{"formula": "NiRhIr", "space_group": "C2/m", "property": "magnetic ground state among collinear orders", "method": {"name": "r²SCAN", "program": "dft", "known_error": "On metals of V to Ni other than oxides and halides in our tests, it told rightly whether a magnet has a net moment or is an antiferromagnet in 82 of 96, made strong magnets' net moments 14% too large on average, and gave moments to 13 of 22 that have no magnetic order. Its competing phases and elements may have used any of our builds. Put on one zero, their energies agreed within 0.13 meV per atom in nine of ten, but about one magnetic run in fifty ended in another state."}, "notes": ["The moments are spins alone, and a site's is that within a sphere whose radius is about 0.4 of its atom's shortest bond.", "The values with spin–orbit coupling rest on a further run, with no atom moved and the spins started along c. All the others leave it out.", "Moments that are too large can reverse the polarisation's sign, as they do in iron.", "In our tests r²SCAN made most magnetic metals' net moments too large, a few by over half. A weak moment can be several times too large, and even a large one may not be real."], "caution": "Some of these results are doubtful; see the notes after them.", "structure": {"cell": {"a": 8.442, "b": 3.729, "c": 5.224, "beta": 109}, "sites": [["Ni", "4i", 0.169, 0, 0.0798], ["Rh", "4i", 0.4989, 0, 0.2439], ["Ir", "4i", 0.167, 0, 0.5829]], "relaxed_in": "r²SCAN", "starting_structure": "a calculated one from the Alexandria database"}, "values": {"magnetic_order": "ferromagnetic", "kind_of_order_is_decided_in_this_method": false, "net_moment_μB_per_formula_unit": 1.03, "magnetisation_T": 0.31, "site_moments_μB": {"Ni": 0.61, "Rh": 0.31, "Ir": 0.16}, "spin_polarisation_at_fermi_level_percent": -10, "with_spin_orbit": {"sizes_of_spin_moments_μB": {"Ni": 0.53, "Rh": 0.24}, "net_spin_moment_μB_per_formula_unit": 0.83}, "without_it_on_the_same_k_points": {"sizes_of_spin_moments_μB": {"Ni": 0.57, "Rh": 0.26}, "net_spin_moment_μB_per_formula_unit": 0.91}, "list_of_orders": [{"order": "parallel spins", "energy_meV_per_magnetic_atom": 0}, {"order": "spins opposed in half of the Ni–Ni pairs at 2.60 Å, all of the Ni–Rh pairs at 3.72 Å and half of the Ni–Ni pairs at 4.55 Å (0.5 μB on Ni, 0.3 μB on only half of the Rh and 0.1 μB on Ir)", "energy_meV_per_magnetic_atom": 4.7}, {"order": "spins opposed in none of the Ni–Ni pairs at 2.60 Å, all of the Ir–Ir pairs at 2.67 Å and none of the Ni–Ni pairs at 4.55 Å (0.5 μB on Ni and no moment on Rh)", "energy_meV_per_magnetic_atom": 5.0}]}, "ground_state": {"method": "r²SCAN", "program": "dft", "energy_above_hull_meV_per_atom": 49}, "notes_on_the_results": {"notes": ["By their coarse meshes of k-points, the list's energies can be several meV off.", "The polarisation is averaged over about 0.1 eV, and is negative since it favours the minority spin.", "The magnetic order is undecided, since the lowest states are too close to rank with confidence. One of them has opposed spins and no net moment, and the values are for another. DFT often gives a metal weak moments that the real one lacks, so this one's may not be real.", "This is the lowest state found from 26 collinear starts. The list's distances and energies, per Ni or Rh atom, are from rougher runs with fewer k-points, on the structure relaxed from parallel spins. With the two compared states relaxed and with the full k-points, the best other state lies 3.5 meV per Ni or Rh atom higher. The list leaves out further states, from +5.6 up."]}}